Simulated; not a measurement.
{"formula": "ErPd2Ge", "space_group": "Pnma", "property": "optical response and colour of a metal", "method": {"name": "r²SCAN", "program": "our DFT code", "known_error": "In our tests on 21 metals, its reflectance near 633 nm missed the measured one by 4 percentage points in the median, but by 19 to 28 in copper, TiN and AuAl₂, and in an earlier test by 38 in VN."}, "notes": ["The spectrum is that of independent particles, without local fields or spin–orbit coupling. The free electrons' damping isn't calculated, but taken as 0.1 eV. The transitions between bands are smeared by 0.1 eV, and their lifetimes, which would smooth peaks and dips, are left out.", "A reflectance is a flat surface's at normal incidence, and the colour is that of its mirror reflection in daylight. They and ε are means over polarisations. The film is free-standing and has that mean ε, and the sunlight is AM1.5G. The sphere is far smaller than the wavelength, and a value for a range is a mean over photon energy.", "The 4f electrons of Er are held in the core, so every transition from or to them is missing.", "The lowest plasmon is taken as the first energy at which ε₁ rises through zero with an ε₂ under 2, or under 5 if that zero is sharp. The strongest peak of energy loss can lie far higher. Over 8 eV ε₁ often grazes zero, so the plasmon can be many eV wide, and another zero could have counted. Its energy hasn't been tested against measurement.", "The remaining notes are on the crystal's structure and ground state.", "Er is calculated as trivalent, with its 4f electrons held in the core, so their moment and levels are left out. Its PAW file is pslibrary's, regenerated with an added f projector that was set by agreement with VASP."], "structure": {"cell": {"a": 7.29, "b": 7.063, "c": 5.545}, "sites": [["Er", "4c", 0.0285, 0.25, 0.1472], ["Pd", "8d", 0.1835, 0.051, 0.5855], ["Ge", "4c", 0.3804, 0.25, 0.8548]], "relaxed_in": "r²SCAN", "starting_structure": "a calculated one from the Materials Project"}, "values": {"unscreened_plasma_energy_of_free_electrons_eV": 2.43, "least_unscreened_plasma_energy_over_polarisations_eV": 2.05, "polarisation_of_plasmon_and_onset": "along b", "lowest_plasmon_eV": 13.76, "interband_onset_eV": null, "reflectance_percent": {"450 nm": 48, "550 nm": 53, "633 nm": 54, "650 nm": 53}, "permittivity_at_633_nm": {"ε1": 3.7, "ε2": 24}, "interband_ε2": {"0.5 eV": 45, "0.75 eV": 37, "1 eV": 27, "1.25 eV": 26, "1.5 eV": 25, "2 eV": 24, "3 eV": 12, "5 eV": 7.3}, "colour_CIELAB": {"L*": 78, "a*": -1, "b*": 5, "C*": 5}, "sunlight_absorbed_by_an_opaque_piece_percent": 46, "daylight_through_a_10_nm_film_percent": 23, "width_of_hyperbolic_range_eV": 0.0, "absorption_of_a_small_sphere_in_water_um2_per_um3": {"400 to 700 nm": 16, "700 to 1350 nm": 4.8}, "mean_interband_ε2_from_800_to_2500_nm": 31}, "ground_state": {"method": "r²SCAN", "program": "our DFT code", "energy_above_hull_meV_per_atom": 0, "magnetic_order_without_4f_moments": "none"}, "notes_on_the_results": {"notes": ["The free electrons' plasma energy is 2.43 eV (2.2 along a, 2.9 along b and 2.1 along c). The plasmon is given for light polarised along b, where the crystal conducts best. That polarisation's ε₁ first rises through zero at 0.57 eV, but with an ε₂ of 53 that is too damped to count as a plasmon. The lowest zero that is sharp, or has little loss, is the plasmon at 13.76 eV.", "For light polarised along b, the ε₂ of the transitions between bands is already over 1 at 0.3 eV, the lowest energy that is looked at, so no onset is given. A clear window, in which it stays under 1 just above the plasmon, is looked for only where the plasmon lies under 5 eV.", "At 633 nm, by axis, ε is 8.3 + 31i along a, −0.31 + 18i along b and 3.2 + 22i along c. Depending on the polarisation, it reflects 57% along a, 53% along b and 53% along c, a contrast of 5 points by the unrounded values.", "The absorption of a small sphere of it in water has no strong, clear peak between 0.5 and 5 eV, but rises to 59 μm² per μm³ by 5 eV. The sphere's plasmon needs ε₁ near −3.5 and a small ε₂.", "From 4.60 eV to 6.69 eV, ε₁ is negative for one polarisation and positive for another, and that is the widest of several such stretches. But to count as hyperbolic it has to be larger in size than ε₂ in both, and no such range is 0.05 eV wide. Within that stretch it comes nearest at 5.71 eV, where ε is −1.1 + 6.0i along a, 0.95 + 5.0i along b and 0.35 + 7.1i along c."]}, "run_times": {"this_property": ["Our DFT code, r²SCAN single point with independent-particle optics (16 atoms, 210 k-points, 105-point k-mesh for the optics, 268 bands, k·p interpolation between the k-points): 4.7 min on 4 vCPUs (AMD EPYC)."]}}